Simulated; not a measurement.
{"formula": "BaHgO2", "space_group": "P6_322", "property": "refractive index and optical absorption", "method": {"name": "r²SCAN by independent particles, moved to HSE06's gap, without excitons, local fields, phonons or spin–orbit coupling", "program": "dft", "known_error": "In our tests on 54 crystals with direct gaps over 1.2 eV, it missed the refractive index measured below the gap by 3% on average, while Abbe numbers were about a quarter too high, and absorption near the edge was often only half the measured."}, "notes": ["If p, d or f levels of Hg form a band edge, spin–orbit coupling mixes them, which can brighten a weak or forbidden transition, though not one that parity forbids, and can shrink the spread between polarisations.", "The onsets share the error of HSE06's gap. In our tests on 150 semiconductors to which it gave 1 to 4 eV, HSE06 missed the measured gap by 0.3 eV on average, and was up to about 1 eV too narrow in ionic ones.", "The remaining notes are on the crystal's structure and ground state.", "A real form can lie above another if it is made at high pressure or temperature. DFT can also misrank two forms, as r²SCAN puts rutile above anatase, and hcp Co above bcc.", "The gap in r²SCAN is typically 20 to 30% too narrow, by our tests."], "caution": "Some of these results are doubtful; see the notes after them.", "structure": {"cell": {"a": 6.843, "c": 12.529}, "sites": [["Ba", "2a", 0, 0, 0], ["Ba", "4f", "1/3", "2/3", 0.0334], ["Hg", "6h", 0.8254, 0.6508, 0.25], ["O", "12i", 0.0377, 0.3509, 0.6109]], "relaxed_in": "r²SCAN", "starting_structure": "a calculated one from the Materials Project"}, "values": {"refractive_index_at_long_wavelengths": 1.99, "electronic_permittivity": 3.98, "refractive_index_at_589_nm": 2.05, "refractive_index_at_589_nm_by_polarisation": {"across c": 1.98, "along c": 2.18}, "birefringence_at_long_wavelengths": 0.176, "birefringence_at_589_nm": 0.201, "abbe_number": 25, "onset_of_direct_absorption_at_1_per_μm_eV": 4.21, "onset_above_band_gap_eV": 0.41, "onset_of_direct_absorption_at_10_per_μm_eV": 4.91, "direct_absorption_at_589_nm_per_μm": 0, "efficiency_of_an_ideal_solar_cell_0.5_μm_thick_by_direct_absorption_percent": 0.0}, "ground_state": {"method": "r²SCAN", "program": "dft", "energy_above_hull_meV_per_atom": 48, "magnetic_order": "none"}, "notes_on_the_results": {"notes": ["Every transition is moved up by 0.99 eV, which makes the least direct gap 3.89 eV, as in HSE06. The band gap in HSE06 is 3.80 eV, and without phonons nothing is absorbed between the two.", "The transition across r²SCAN's least direct gap, at Γ, is forbidden or nearly so: its Kane energy 2|p|²/m is under 0.01 eV. The first transition at that point whose mean Kane energy is 1 eV or more lies 0.97 eV higher.", "Direct absorption that is under 1 per μm, but can still matter in a thick piece, begins at the least direct gap of 3.89 eV.", "Some polarisation reaches 1 per μm at 4.17 eV, and at 4.53 eV all of them do, a spread of 0.36 eV. By axis, it is first reached at 4.53 eV across c and 4.17 eV along c.", "Up to 11 eV, the mean ε₂, smoothed by 0.1 eV, has peaks of 5.8 at 6.8 eV and 3.0 at 9.9 eV.", "Spin–orbit coupling, which is left out, narrows the least direct gap by 0.08 eV, and may move the onsets by as much.", "The remaining notes are on the crystal's structure and ground state.", "The crystal lies 48 meV per atom above another structure of this formula, one from the Materials Project in space group R-3m."]}, "run_times": {"this_property": ["HSE06 single point with band energies (24 atoms, 32 k-points, bands at 3 k-points): 89 s on 16 vCPUs (AMD EPYC).", "r²SCAN single point with independent-particle optics (24 atoms, 48 k-points, 252 bands, k·p interpolation between the k-points): 2.2 min on 4 vCPUs (AMD EPYC).", "r²SCAN single point with independent-particle optics (24 atoms, 48 k-points, 1 k-point for the optics, 75 empty bands): 43 s on 4 vCPUs (AMD EPYC).", "Together these used 35 vCPU-minutes."]}}